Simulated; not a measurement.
{"formula": "CuScAs2O7", "space_group": "C2", "property": "Seebeck coefficient against doping and temperature", "of": {"carriers": "electrons"}, "method": {"name": "Boltzmann equation at a constant relaxation time, on r²SCAN's bands with spin–orbit coupling", "program": "The DFT code and BoltzTraP2 26.3.1", "known_error": "In our tests on 18 doped crystals with gaps under 1 eV in r²SCAN, it missed 76 measured coefficients by 24 μV/K in the median, and nine in ten by under 100."}, "notes": ["BoltzTraP2 interpolated the bands from 215 k-points that symmetry leaves distinct, and misses further points near the edges by about 1 meV.", "Each mass is that of one parabolic band with as many electrons and the same conductivity or Seebeck coefficient. Those are of the electrons alone, and count the undoped crystal's own among them.", "The values without an axis are for grains of all orientations side by side. In so low a symmetry the axes are the conductivity's principal ones, which are found anew at each doping and temperature.", "While one sign of carrier conducts, the coefficient depends on how the relaxation time changes with energy, and not on its length. The second set of values has scattering in proportion to the density of states, which in doped crystals missed measurements by more, nearly always falling short, and sometimes had the wrong sign.", "The highest power factor is sought among the dopings of 10¹⁷ to 10²¹ per cm³ that give the coefficient the carriers' own sign, and leave the Fermi level within 0.5 eV of the gap.", "Doping only moves the Fermi level in the static crystal's bands, which is crude at 10²¹ per cm³. Phonon drag and polarons are left out, and whether the crystal can be so doped or so heated isn't calculated.", "The remaining notes are on the crystal's structure and ground state.", "r²SCAN binds monovalent Cu in oxides too weakly against divalent Cu and the metal, by about 0.1 eV for each Cu atom in our test against measurement. So it makes Cu₂O unstable against CuO and Cu, though the real one is stable.", "r²SCAN puts Cu's and Ag's filled d levels too high, so such a compound's gap is typically 0.8 to 1.5 eV too narrow, and can close."], "caution": "Some of these results are doubtful; see the notes after them.", "values": {"net_doping_per_cm3": [1e+18, 1e+19, 1e+20, 1e+21], "seebeck_coefficient_microvolt_per_K": {"300 K": [-398, -208, -66, null], "600 K": [-418, -292, -121, null], "900 K": [-301, -287, -162, null]}, "seebeck_coefficient_with_scattering_by_density_of_states_microvolt_per_K": {"300 K": [-348, -164, -40, null], "600 K": [-394, -243, -81, null], "900 K": [-282, -250, -114, null]}, "seebeck_coefficient_by_axis_microvolt_per_K": {"best conducting": {"300 K": [-398, -208, -67, null], "600 K": [-406, -293, -123, null], "900 K": [-287, -282, -165, null]}, "second": {"300 K": [-398, -208, -66, null], "600 K": [-441, -292, -120, null], "900 K": [-330, -300, -162, null]}, "third": {"300 K": [-397, -207, -65, null], "600 K": [-408, -290, -119, null], "900 K": [-288, -280, -159, null]}}, "conductivity_over_relaxation_time_1e18_per_ohm_m_s": {"300 K": [0.058, 0.58, 5.4, null], "600 K": [0.094, 0.56, 5.3, null], "900 K": [0.62, 0.9, 5.1, null]}, "conductivity_over_relaxation_time_by_axis_1e18_per_ohm_m_s": {"best conducting": {"300 K": [0.066, 0.65, 6.2, null], "600 K": [0.11, 0.64, 6.1, null], "900 K": [0.73, 1.0, 5.9, null]}, "second": {"300 K": [0.058, 0.57, 5.4, null], "600 K": [0.092, 0.56, 5.2, null], "900 K": [0.6, 0.88, 5.1, null]}, "third": {"300 K": [0.051, 0.5, 4.7, null], "600 K": [0.082, 0.48, 4.5, null], "900 K": [0.54, 0.77, 4.3, null]}}, "undoped_seebeck_coefficient_microvolt_per_K": {"600 K": -417, "900 K": -302}, "undoped_seebeck_coefficient_with_scattering_by_density_of_states_microvolt_per_K": {"600 K": -433, "900 K": -286}, "undoped_seebeck_coefficient_by_axis_microvolt_per_K": {"best conducting": {"600 K": -385, "900 K": -286}, "second": {"600 K": -477, "900 K": -334}, "third": {"600 K": -394, "900 K": -287}}, "undoped_conductivity_over_relaxation_time_1e18_per_ohm_m_s": {"600 K": 0.061, "900 K": 0.6}, "undoped_conductivity_over_relaxation_time_by_axis_1e18_per_ohm_m_s": {"best conducting": {"600 K": 0.072, "900 K": 0.7}, "second": {"600 K": 0.058, "900 K": 0.57}, "third": {"600 K": 0.054, "900 K": 0.52}}, "undoped_carriers_of_each_sign_per_cm3": {"600 K": 1e+18, "900 K": 1.1e+19}, "fermi_level_above_the_conduction_band_bottom_eV": {"300 K": [-0.05, 0.02, 0.16, null], "600 K": [-0.14, -0.04, 0.14, null], "900 K": [-0.1, -0.07, 0.11, null]}, "conductivity_mass_in_electron_masses": {"300 K": [0.48, 0.49, 0.52, null], "600 K": [0.51, 0.51, 0.53, null], "900 K": [0.53, 0.53, 0.55, null]}, "seebeck_mass_in_electron_masses": {"300 K": [0.47, 0.48, 0.49, null], "600 K": [0.48, 0.48, 0.49, null], "900 K": [0.49, 0.49, 0.5, null]}, "highest_power_factor_over_relaxation_time_1e10_W_per_m_K2_s": {"300 K": 2.8, "600 K": 7.8, "900 K": 14}, "doping_at_that_power_factor_per_cm3": {"300 K": 3e+19, "600 K": 8e+19, "900 K": 1e+20}, "seebeck_coefficient_at_that_power_factor_microvolt_per_K": {"300 K": -136, "600 K": -135, "900 K": -139}, "gap_of_these_bands_eV": 0.56}, "structure": {"cell": {"a": 6.86, "b": 8.476, "c": 4.922, "beta": 103.93}, "sites": [["Cu", "2a", 0, 0, 0], ["Sc", "2a", 0, 0.6251, 0], ["As", "4c", 0.2104, 0.2865, 0.4104], ["O", "2b", 0, 0.2044, 0.5], ["O", "4c", 0.1155, 0.8075, 0.2853], ["O", "4c", 0.1559, 0.4624, 0.2656], ["O", "4c", 0.246, 0.1485, 0.1795]], "relaxed_in": "r²SCAN", "starting_structure": "a calculated one from the Open Quantum Materials Database"}, "ground_state": {"method": "r²SCAN", "program": "dft", "energy_above_hull_meV_per_atom": 60, "magnetic_order": "none"}, "notes_on_the_results": {"notes": ["The undoped crystal's own electrons and holes change the coefficient by 10 μV/K or more up to 10¹⁸ per cm³ at 600 K and up to 10¹⁹ at 900 K, and the second set's often at heavier doping and lower temperature too. Those values hang on the gap, and on giving electrons and holes the same relaxation time. r²SCAN usually makes a gap too narrow. HSE06 gives these bands a gap of 2.11 eV.", "The bands have a gap of 0.56 eV, against a gap of 0.57 eV without spin–orbit coupling.", "Within 0.3 eV of their bottom, the conduction bands have minima at Γ (one valley).", "The undoped values hang on the gap, and the coefficient above all on the assumption that electrons and holes have the same relaxation time. At 300 K the gap is too wide for the sums to give them.", "A null Seebeck coefficient at one doping is where the Fermi level would lie over 0.5 eV beyond the gap, which wasn't calculated."]}, "run_times": {"this_property": ["r²SCAN+SOC single point with band energies, 3 runs (11 atoms, 144 k-points): from 27 s (bands at 46 k-points) to 50 s (bands at 121 k-points) on 16 vCPUs (Intel Xeon), summing to 2.0 min.", "BoltzTraP2, band interpolation and Boltzmann transport (11 atoms, 12 bands, 215 irreducible k-points): 7 s on 4 vCPUs (AMD EPYC).", "BoltzTraP2, band interpolation and search for valleys (11 atoms, 12 bands, 215 irreducible k-points): 3 s on 4 vCPUs (AMD EPYC).", "Together these used 33 vCPU-minutes."]}}